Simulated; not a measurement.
{"formula": "Au2SbP2", "space_group": "C2/m", "property": "orbital make-up of the electronic states", "method": {"name": "r²SCAN, with Löwdin's projections of the states", "program": "our DFT code", "known_error": "In our tests on 61 crystals, our DFT code and VASP agreed within 0.05 eV on a centre and 1 point on a share nine times in ten, but another choice of orbitals often changes a share by 10 to 60% of itself, and typically moves a centre by 0.1 eV, or by 0.3 for an early metal's d and 0.7 for a metal's p."}, "notes": ["Our DFT code projects the states on free atoms' orbitals, made orthogonal by Löwdin's method, and our own script averages over energy, so counts and shares are approximate.", "A shell's centre is the mean energy of the middle 80% of its filled states, over all its element's atoms, and its marks are the means around their 10% and 90% points. Its count includes its share of the bonds, so a formally empty shell has one too.", "Energies are from the Fermi level, and states are counted down to −12 eV, or −17 for Sb 5s, Sb 5p and P 3p. A shell may have gaps between its marks, so its centre is a mean and needn't be a level. Weight in a distant band can pull a mark far out, and the centre too.", "Densities of states are of both spins, and are converged to about 5%, except beside narrow peaks and in dips. Those at the Fermi level are averaged over about 0.1 eV, so beside a steep edge they take in its tail.", "The rest of the states lies in shells that aren't named, such as most elements' outer s, or in no orbital, as between the atoms. Most metals' empty p shells aren't projected on, so their neighbours' counts and shares take in part of that weight.", "These states are calculated without spin–orbit coupling, which would split Au 5d and Sb 5p."], "caution": "The crystal's structure or ground state is in some doubt; see the notes after the results.", "structure": {"cell": {"a": 6.075, "b": 15.285, "c": 4.988, "beta": 111.64}, "sites": [["Au", "4e", 0.25, 0.25, 0], ["Au", "4h", 0, 0.1316, 0.5], ["Sb", "4i", 0.2618, 0, 0.9967], ["P", "8j", 0.1803, 0.3657, 0.6657]], "relaxed_in": "r²SCAN", "starting_structure": "a calculated one, made by putting other elements into a structure from the Materials Project or the Crystallography Open Database and relaxing it with the learned potential PET-OMat"}, "values": {"filled_shells": {"Au 5d": {"electrons_per_atom": 9.6, "centre_eV": -4.4, "lower_mark_eV": -6.0, "upper_mark_eV": -2.8}, "Sb 5s": {"electrons_per_atom": 1.8, "centre_eV": -9.27, "lower_mark_eV": -12.7, "upper_mark_eV": -2.7}, "Sb 5p": {"electrons_per_atom": 3.0, "centre_eV": -3.93, "lower_mark_eV": -9.0, "upper_mark_eV": -1.2}, "P 3p": {"electrons_per_atom": 3.6, "centre_eV": -4.37, "lower_mark_eV": -8.5, "upper_mark_eV": -1.4}}, "states_at_the_fermi_level_per_eV_per_atom": 0.019, "mean_states_per_eV_per_atom_in_ranges_from_the_fermi_level": {"−1.5 to 0 eV": 0.3, "−0.3 to 0 eV": 0.09, "0 to 0.3 eV": 0.016, "0 to 1.5 eV": 0.21}, "shares_at_the_fermi_level_percent": {"P 3p": 36, "Au 5d": 19, "Sb 5p": 16, "Sb 5s": 6, "the rest": 24}, "states_at_the_fermi_level_per_eV_per_atom_of_its_element": {"Au 5d": 0.009, "Sb 5s": 0.005, "Sb 5p": 0.015, "P 3p": 0.017}}, "ground_state": {"method": "r²SCAN", "program": "our DFT code", "energy_above_hull_meV_per_atom": 0, "magnetic_order": "none"}, "notes_on_the_results": {"notes": ["Within 1.5 eV of the Fermi level the density of states, per eV and atom and averaged over about 0.1 eV, is highest (0.50) at the lower end of that range. Within 1.5 eV of the Fermi level it is lowest (0.012) at +0.05 eV.", "The remaining notes are on the crystal's structure and ground state.", "The ground state's bands, in r²SCAN, touch or overlap only slightly, and that functional can close a real gap."]}, "run_times": {"this_property": ["Our DFT code, r²SCAN single point with density of states (10 atoms, 392 k-points, 2,366-point k-mesh for the density of states): 70 s on 16 vCPUs (AMD EPYC)."]}}